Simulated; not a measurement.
{"material": "Al₀.₃₇₅Ga₀.₆₂₅N/In₀.₁₈₇₅Al₀.₃₇₅Ga₀.₄₃₇₅N on GaN(0001)", "family": "junctions of wurtzite nitrides and oxides", "design": {"substrate": "GaN", "face": "0001", "first": "Al0.375Ga0.625N", "second": "In0.1875Al0.375Ga0.4375N"}, "junction": "Al₀.₃₇₅Ga₀.₆₂₅N/In₀.₁₈₇₅Al₀.₃₇₅Ga₀.₄₃₇₅N on GaN(0001)", "substrate": "GaN", "face": "0001", "method": "VASP. Each layer is strained to the substrate's lattice and relaxed in r²SCAN+rVV10. Its band edges are HSE06's, plus the shift that spin–orbit coupling gives the valence edge in r²SCAN. A superlattice of the two, relaxed in r²SCAN, lines them up. An alloy's conduction edge is the centre of its lowest unfolded valley.", "check_against_measurements": {"summary": "Against ten measured wurtzite junctions, all with GaN or ZnO as one side, changes in the barrier for holes were worse than predicting none. That comes from ScAlN on GaN, which missed a second-hand value (Jin et al., 2020, as quoted by Lonergan et al., 2026) by 0.79 eV. Our DFT code gives the same barrier within 0.01, and the cause is unchecked. Scandium was left out of these rules after that was seen. The other nine missed by 0.07 on average, where their measured barriers average only 0.11 and none is over 0.25, so they miss the bar too. Of four barriers for electrons, two came out at about half the measured value, and one at over twice it. Larger barriers are unchecked, and the gaps weren't scored.", "properties": {"barrier for electrons": {"bar": "missed, with only four measured junctions against the six needed, which were 0.18 eV off on barriers that average 0.33", "least_change_taken_as_resolved": "0.35 eV"}, "barrier for holes": {"bar": "missed, with an error in a change of 0.25 eV, or 0.09 without one junction with scandium, where predicting no change has 0.17 and the bar is half of that", "least_change_taken_as_resolved": "0.35 eV"}}, "failed": {"barrier for holes, counting one junction with scandium, which was then left out of the family": "an error in a change of 0.25 eV, against a bar of 0.09 and 0.17 for predicting no change"}}, "limits": "The atoms are at rest and the interfaces abrupt. Each layer is taken as coherent and uniform, whether or not it could be grown so. This method's gaps are mostly too small, by up to about 0.3 eV in cubic III–V compounds, 0.5 in cubic II–VI ones and 0.9 in ZnO, so it can close a narrow gap that is really open. On this polar face the layers' polarisation gives them fields. The barriers are the steps at the interfaces, without those. An alloy's small cell can split its top valence bands without any strain, which lifts its valence edge. The small cell also mixes the valleys, so the conduction edge can lie 0.3 eV above the cell's lowest level, and is then uncertain by about 0.1. The line-up is the mean over two cuts of the alloy's cell, of which the first is shown.", "definition": "A barrier is the step in energy that a carrier meets in passing from the first layer into the second, as the mean of the superlattice's two interfaces. For electrons it is the second layer's conduction edge less the first's, and for holes the first layer's valence edge less the second's.", "barriers_eV": {"HSE06": {"electrons": -0.513, "holes": -0.166}, "HSE06 with spin–orbit coupling": {"electrons": -0.513, "holes": -0.167}}, "alignment_as_calculated": "of type I, with both carriers in the second layer, though its smaller barrier is near enough to zero for the method's error to change the type", "fields_along_0001_in_the_superlattices_layers_MV_per_cm": [2.2, -1.5], "first_layer": {"material": "Al0.375Ga0.625N", "cell": "one special quasirandom structure of 32 atoms", "unstrained_a_by_Vegards_law_A": 3.152, "mean_strain_in_plane_percent": 0.95, "strain_along_growth_axis_percent": -0.32, "mean_tensile_stress_in_plane_GPa": 4.6, "mean_bond_lengths_A": {"Al–N": 1.905, "Ga–N": 1.954}, "band_gap_eV": {"HSE06": 3.881, "HSE06 with spin–orbit coupling": 3.881}, "HSE06_valleys_above_conduction_edge_eV": {"Γ": [0.0], "U": [1.75, 1.75, 1.75], "K": [2.44], "M": [2.48, 2.48, 2.48]}, "r2SCAN_splitting_of_top_two_valence_bands_by_strain_and_the_cells_low_symmetry_eV": 0.099, "structure_before_relaxing": {"cell_A": [[6.364, 0.0, 0.0], [-3.182, 5.511, 0.0], [0.0, 0.0, 10.146]], "symbols": ["Al", "N", "Ga", "N", "Ga", "N", "Al", "N", "Ga", "N", "Al", "N", "Ga", "N", "Ga", "N", "Ga", "N", "Ga", "N", "Ga", "N", "Al", "N", "Ga", "N", "Ga", "N", "Al", "N", "Al", "N"], "positions_A": [[0.0, 1.837, 1.268], [0.0, 1.837, 3.171], [1.591, 0.919, 3.805], [1.591, 0.919, 0.634], [0.0, 1.837, 6.341], [0.0, 1.837, 8.244], [1.591, 0.919, 8.878], [1.591, 0.919, 5.707], [-1.591, 4.593, 1.268], [-1.591, 4.593, 3.171], [0.0, 3.674, 3.805], [0.0, 3.674, 0.634], [-1.591, 4.593, 6.341], [-1.591, 4.593, 8.244], [0.0, 3.674, 8.878], [0.0, 3.674, 5.707], [3.182, 1.837, 1.268], [3.182, 1.837, 3.171], [4.773, 0.919, 3.805], [4.773, 0.919, 0.634], [3.182, 1.837, 6.341], [3.182, 1.837, 8.244], [4.773, 0.919, 8.878], [4.773, 0.919, 5.707], [1.591, 4.593, 1.268], [1.591, 4.593, 3.171], [3.182, 3.674, 3.805], [3.182, 3.674, 0.634], [1.591, 4.593, 6.341], [1.591, 4.593, 8.244], [3.182, 3.674, 8.878], [3.182, 3.674, 5.707]]}, "structure_after_relaxing": {"cell_A": [[6.364, 0.0, 0.0], [-3.182, 5.511, 0.0], [0.0, 0.0, 10.171]], "symbols": ["Al", "N", "Ga", "N", "Ga", "N", "Al", "N", "Ga", "N", "Al", "N", "Ga", "N", "Ga", "N", "Ga", "N", "Ga", "N", "Ga", "N", "Al", "N", "Ga", "N", "Ga", "N", "Al", "N", "Al", "N"], "positions_A": [[-0.002, 1.834, 1.246], [-0.004, 1.877, 3.152], [1.586, 0.923, 3.79], [1.552, 0.937, 0.621], [-0.001, 1.841, 6.356], [0.001, 1.798, 8.308], [1.588, 0.919, 8.894], [1.592, 0.921, 5.737], [-1.595, 4.593, 1.25], [-1.559, 4.571, 3.209], [0.002, 3.669, 3.798], [0.002, 3.635, 0.662], [-1.585, 4.591, 6.354], [-1.621, 4.614, 8.312], [0.005, 3.674, 8.888], [0.036, 3.692, 5.708], [3.184, 1.838, 1.224], [3.185, 1.839, 3.176], [4.777, 0.92, 3.801], [4.812, 0.934, 0.611], [3.184, 1.835, 6.376], [3.182, 1.834, 8.344], [4.777, 0.913, 8.883], [4.772, 0.88, 5.758], [1.593, 4.595, 1.251], [1.557, 4.574, 3.203], [3.179, 3.675, 3.812], [3.179, 3.68, 0.59], [1.587, 4.592, 6.354], [1.622, 4.614, 8.257], [3.177, 3.679, 8.87], [3.148, 3.691, 5.768]]}}, "second_layer": {"material": "In0.1875Al0.375Ga0.4375N", "cell": "one special quasirandom structure of 32 atoms", "unstrained_a_by_Vegards_law_A": 3.219, "mean_strain_in_plane_percent": -1.15, "strain_along_growth_axis_percent": 0.83, "mean_tensile_stress_in_plane_GPa": -4.8, "mean_bond_lengths_A": {"Al–N": 1.896, "Ga–N": 1.952, "In–N": 2.095}, "band_gap_eV": {"HSE06": 3.202, "HSE06 with spin–orbit coupling": 3.201}, "HSE06_valleys_above_conduction_edge_eV": {"Γ": [0.0], "U": [2.04, 2.04, 2.04], "K": [2.69], "M": [3.06, 3.0, 2.99]}, "r2SCAN_splitting_of_top_two_valence_bands_by_strain_and_the_cells_low_symmetry_eV": 0.043, "structure_before_relaxing": {"cell_A": [[6.364, 0.0, 0.0], [-3.182, 5.511, 0.0], [0.0, 0.0, 10.476]], "symbols": ["Ga", "N", "Ga", "N", "In", "N", "Al", "N", "Ga", "N", "Ga", "N", "Al", "N", "In", "N", "Al", "N", "In", "N", "Al", "N", "Ga", "N", "Al", "N", "Ga", "N", "Al", "N", "Ga", "N"], "positions_A": [[0.0, 1.837, 1.31], [0.0, 1.837, 3.274], [1.591, 0.919, 3.929], [1.591, 0.919, 0.655], [0.0, 1.837, 6.548], [0.0, 1.837, 8.512], [1.591, 0.919, 9.167], [1.591, 0.919, 5.893], [-1.591, 4.593, 1.31], [-1.591, 4.593, 3.274], [0.0, 3.674, 3.929], [0.0, 3.674, 0.655], [-1.591, 4.593, 6.548], [-1.591, 4.593, 8.512], [0.0, 3.674, 9.167], [0.0, 3.674, 5.893], [3.182, 1.837, 1.31], [3.182, 1.837, 3.274], [4.773, 0.919, 3.929], [4.773, 0.919, 0.655], [3.182, 1.837, 6.548], [3.182, 1.837, 8.512], [4.773, 0.919, 9.167], [4.773, 0.919, 5.893], [1.591, 4.593, 1.31], [1.591, 4.593, 3.274], [3.182, 3.674, 3.929], [3.182, 3.674, 0.655], [1.591, 4.593, 6.548], [1.591, 4.593, 8.512], [3.182, 3.674, 9.167], [3.182, 3.674, 5.893]]}, "structure_after_relaxing": {"cell_A": [[6.364, 0.0, 0.0], [-3.182, 5.511, 0.0], [0.0, 0.0, 10.491]], "symbols": ["Ga", "N", "Ga", "N", "In", "N", "Al", "N", "Ga", "N", "Ga", "N", "Al", "N", "In", "N", "Al", "N", "In", "N", "Al", "N", "Ga", "N", "Al", "N", "Ga", "N", "Al", "N", "Ga", "N"], "positions_A": [[0.026, 1.814, 1.303], [0.099, 1.88, 3.256], [1.624, 0.927, 3.909], [1.639, 0.905, 0.613], [0.027, 1.839, 6.593], [0.023, 1.716, 8.7], [1.593, 0.897, 9.198], [1.734, 0.862, 5.856], [-1.614, 4.592, 1.346], [-1.604, 4.59, 3.299], [0.023, 3.691, 3.902], [0.028, 3.698, 0.839], [-1.592, 4.614, 6.5], [-1.692, 4.7, 8.405], [-0.023, 3.723, 9.228], [0.009, 3.824, 5.879], [3.166, 1.843, 1.254], [3.085, 1.907, 3.129], [4.741, 0.92, 3.929], [4.732, 0.879, 0.714], [3.168, 1.834, 6.592], [3.129, 1.817, 8.518], [4.748, 0.894, 9.213], [4.64, 0.86, 6.033], [1.615, 4.572, 1.321], [1.622, 4.486, 3.189], [3.174, 3.655, 3.943], [3.155, 3.657, 0.638], [1.598, 4.597, 6.548], [1.677, 4.639, 8.425], [3.181, 3.688, 9.146], [3.181, 3.662, 5.942]]}}, "superlattice_before_relaxing": {"cell_A": [[6.364, 0.0, 0.0], [-3.182, 5.511, 0.0], [0.0, 0.0, 30.992]], "symbols": ["Al", "N", "Ga", "N", "Ga", "N", "Al", "N", "Ga", "N", "Al", "N", "Ga", "N", "Ga", "N", "Ga", "N", "Ga", "N", "Ga", "N", "Al", "N", "Ga", "N", "Ga", "N", "Al", "N", "Al", "N", "Al", "N", "Ga", "N", "Ga", "N", "Al", "N", "Ga", "N", "Ga", "N", "Ga", "N", "Ga", "N", "Ga", "N", "Ga", "N", "In", "N", "Al", "N", "Ga", "N", "Ga", "N", "Al", "N", "In", "N", "Al", "N", "In", "N", "Al", "N", "Ga", "N", "Al", "N", "Ga", "N", "Al", "N", "Ga", "N", "Ga", "N", "Ga", "N", "Ga", "N", "Ga", "N", "Al", "N", "In", "N", "Al", "N", "Ga", "N"], "positions_A": [[-0.002, 1.834, 1.246], [-0.004, 1.877, 3.152], [1.586, 0.923, 3.79], [1.552, 0.937, 0.621], [-0.001, 1.841, 6.356], [0.001, 1.798, 8.308], [1.588, 0.919, 8.894], [1.592, 0.921, 5.737], [-1.595, 4.593, 1.25], [-1.559, 4.571, 3.209], [0.002, 3.669, 3.798], [0.002, 3.635, 0.662], [-1.585, 4.591, 6.354], [-1.621, 4.614, 8.312], [0.005, 3.674, 8.888], [0.036, 3.692, 5.708], [3.184, 1.838, 1.224], [3.185, 1.839, 3.176], [4.777, 0.92, 3.801], [4.812, 0.934, 0.611], [3.184, 1.835, 6.376], [3.182, 1.834, 8.344], [4.777, 0.913, 8.883], [4.772, 0.88, 5.758], [1.593, 4.595, 1.251], [1.557, 4.574, 3.203], [3.179, 3.675, 3.812], [3.179, 3.68, 0.59], [1.587, 4.592, 6.354], [1.622, 4.614, 8.257], [3.177, 3.679, 8.87], [3.148, 3.691, 5.768], [-0.002, 1.834, 11.417], [-0.004, 1.877, 13.323], [1.586, 0.923, 13.961], [1.552, 0.937, 10.792], [-1.595, 4.593, 11.421], [-1.559, 4.571, 13.38], [0.002, 3.669, 13.969], [0.002, 3.635, 10.833], [3.184, 1.838, 11.395], [3.185, 1.839, 13.347], [4.777, 0.92, 13.972], [4.812, 0.934, 10.782], [1.593, 4.595, 11.422], [1.557, 4.574, 13.374], [3.179, 3.675, 13.983], [3.179, 3.68, 10.761], [0.026, 1.814, 16.56], [0.099, 1.88, 18.513], [1.624, 0.927, 19.166], [1.639, 0.905, 15.869], [0.027, 1.839, 21.849], [0.023, 1.716, 23.957], [1.593, 0.897, 24.455], [1.734, 0.862, 21.112], [-1.614, 4.592, 16.603], [-1.604, 4.59, 18.555], [0.023, 3.691, 19.158], [0.028, 3.698, 16.095], [-1.592, 4.614, 21.757], [-1.692, 4.7, 23.661], [-0.023, 3.723, 24.484], [0.009, 3.824, 21.135], [3.166, 1.843, 16.51], [3.085, 1.907, 18.386], [4.741, 0.92, 19.185], [4.732, 0.879, 15.971], [3.168, 1.834, 21.849], [3.129, 1.817, 23.774], [4.748, 0.894, 24.469], [4.64, 0.86, 21.289], [1.615, 4.572, 16.578], [1.622, 4.486, 18.445], [3.174, 3.655, 19.2], [3.155, 3.657, 15.895], [1.598, 4.597, 21.804], [1.677, 4.639, 23.681], [3.181, 3.688, 24.403], [3.181, 3.662, 21.198], [0.026, 1.814, 27.051], [0.099, 1.88, 29.003], [1.624, 0.927, 29.656], [1.639, 0.905, 26.36], [-1.614, 4.592, 27.093], [-1.604, 4.59, 29.046], [0.023, 3.691, 29.649], [0.028, 3.698, 26.586], [3.166, 1.843, 27.001], [3.085, 1.907, 28.877], [4.741, 0.92, 29.676], [4.732, 0.879, 26.462], [1.615, 4.572, 27.068], [1.622, 4.486, 28.936], [3.174, 3.655, 29.691], [3.155, 3.657, 26.386]]}, "superlattice_after_relaxing": {"cell_A": [[6.364, 0.0, 0.0], [-3.182, 5.511, 0.0], [0.0, 0.0, 30.992]], "symbols": ["Al", "N", "Ga", "N", "Ga", "N", "Al", "N", "Ga", "N", "Al", "N", "Ga", "N", "Ga", "N", "Ga", "N", "Ga", "N", "Ga", "N", "Al", "N", "Ga", "N", "Ga", "N", "Al", "N", "Al", "N", "Al", "N", "Ga", "N", "Ga", "N", "Al", "N", "Ga", "N", "Ga", "N", "Ga", "N", "Ga", "N", "Ga", "N", "Ga", "N", "In", "N", "Al", "N", "Ga", "N", "Ga", "N", "Al", "N", "In", "N", "Al", "N", "In", "N", "Al", "N", "Ga", "N", "Al", "N", "Ga", "N", "Al", "N", "Ga", "N", "Ga", "N", "Ga", "N", "Ga", "N", "Ga", "N", "Al", "N", "In", "N", "Al", "N", "Ga", "N"], "positions_A": [[0.024, 1.839, 1.281], [0.02, 1.881, 3.181], [1.595, 0.91, 3.822], [1.568, 0.931, 0.626], [0.006, 1.836, 6.386], [0.005, 1.797, 8.333], [1.592, 0.921, 8.924], [1.599, 0.913, 5.764], [-1.574, 4.576, 1.235], [-1.544, 4.561, 3.208], [0.012, 3.664, 3.834], [0.015, 3.617, 0.6], [-1.577, 4.587, 6.394], [-1.616, 4.614, 8.345], [0.011, 3.674, 8.92], [0.042, 3.689, 5.737], [3.179, 1.833, 1.286], [3.187, 1.838, 3.224], [4.792, 0.913, 3.814], [4.82, 0.925, 0.788], [3.193, 1.83, 6.399], [3.186, 1.833, 8.364], [4.78, 0.913, 8.911], [4.782, 0.875, 5.774], [1.596, 4.559, 1.282], [1.567, 4.555, 3.231], [3.194, 3.674, 3.847], [3.189, 3.657, 0.598], [1.594, 4.59, 6.382], [1.626, 4.614, 8.282], [3.18, 3.677, 8.899], [3.157, 3.69, 5.797], [-0.002, 1.835, 11.448], [-0.007, 1.879, 13.351], [1.582, 0.925, 13.991], [1.554, 0.942, 10.817], [-1.594, 4.598, 11.444], [-1.561, 4.578, 13.395], [-0.003, 3.675, 13.987], [0.005, 3.637, 10.862], [3.186, 1.84, 11.428], [3.185, 1.841, 13.373], [4.776, 0.927, 14.02], [4.814, 0.938, 10.805], [1.595, 4.602, 11.451], [1.556, 4.584, 13.402], [3.181, 3.682, 14.003], [3.179, 3.682, 10.786], [0.012, 1.863, 16.554], [0.087, 1.906, 18.502], [1.613, 0.933, 19.134], [1.617, 0.94, 15.937], [0.017, 1.841, 21.822], [0.017, 1.719, 23.933], [1.588, 0.9, 24.422], [1.721, 0.865, 21.086], [-1.593, 4.593, 16.552], [-1.603, 4.594, 18.516], [0.007, 3.705, 19.159], [0.024, 3.701, 15.88], [-1.607, 4.62, 21.732], [-1.704, 4.702, 23.638], [-0.03, 3.728, 24.446], [-0.002, 3.831, 21.129], [3.164, 1.86, 16.529], [3.082, 1.912, 18.394], [4.74, 0.916, 19.155], [4.738, 0.908, 15.992], [3.158, 1.841, 21.81], [3.122, 1.821, 23.74], [4.739, 0.897, 24.433], [4.632, 0.863, 21.263], [1.585, 4.577, 16.525], [1.588, 4.485, 18.401], [3.159, 3.671, 19.155], [3.15, 3.666, 15.948], [1.591, 4.603, 21.78], [1.674, 4.641, 23.657], [3.174, 3.687, 24.379], [3.169, 3.673, 21.164], [0.022, 1.806, 26.994], [0.1, 1.861, 28.932], [1.601, 0.923, 29.638], [1.641, 0.901, 26.327], [-1.61, 4.592, 27.061], [-1.591, 4.586, 29.022], [0.025, 3.652, 29.606], [0.025, 3.694, 26.549], [3.164, 1.831, 26.981], [3.089, 1.879, 28.87], [4.766, 0.911, 29.659], [4.725, 0.873, 26.428], [1.607, 4.57, 27.035], [1.612, 4.482, 28.907], [3.176, 3.65, 29.625], [3.153, 3.65, 26.371]]}, "run_times": ["r²SCAN+rVV10 relaxation of a strained layer in VASP, 2 runs (32 atoms): 1,183 to 1,580 s each on 16 vCPUs (AMD EPYC).", "r²SCAN and HSE06 levels of a strained layer in VASP, 2 runs (32 atoms): 1,500 to 1,514 s each on 16 vCPUs (AMD EPYC, Intel Xeon).", "r²SCAN levels of a strained layer, without and with spin–orbit coupling, in VASP, 2 runs (32 atoms): 858 to 981 s each on 16 vCPUs (AMD EPYC).", "r²SCAN relaxation of the superlattice in VASP, 2 runs (96 atoms): 2,354 to 3,279 s each on 60 vCPUs (AMD EPYC)."]}